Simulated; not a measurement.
{"formula": "Rh4AuAl5", "space_group": "P4/mmm", "property": "optical response and colour of a metal", "method": {"name": "r²SCAN", "program": "dft", "known_error": "In our tests on 21 metals, its reflectance near 633 nm missed the measured one by 4 percentage points in the median, but by 19 to 28 in copper, TiN and AuAl₂, and in an earlier test by 38 in VN."}, "notes": ["The spectrum is that of independent particles, without local fields or spin–orbit coupling. The free electrons' damping isn't calculated, but taken as 0.1 eV. The transitions between bands are smeared by 0.1 eV, and their lifetimes, which would smooth peaks and dips, are left out.", "A reflectance is a flat surface's at normal incidence, and the colour is that of its mirror reflection in daylight. They and ε are means over polarisations. The film is free-standing and has that mean ε, and the sunlight is AM1.5G. The sphere is far smaller than the wavelength, and a value for a range is a mean over photon energy.", "The lowest plasmon is taken as the first energy at which ε₁ rises through zero with an ε₂ under 2, or under 5 if that zero is sharp. The strongest peak of energy loss can lie far higher. Over 8 eV ε₁ often grazes zero, so the plasmon can be many eV wide, and another zero could have counted. Its energy hasn't been tested against measurement."], "structure": {"cell": {"a": 2.976, "c": 15.559}, "sites": [["Rh", "2g", 0, 0, 0.2102], ["Rh", "2g", 0, 0, 0.404], ["Au", "1a", 0, 0, 0], ["Al", "1d", 0.5, 0.5, 0.5], ["Al", "2h", 0.5, 0.5, 0.115], ["Al", "2h", 0.5, 0.5, 0.3071]], "relaxed_in": "r²SCAN", "starting_structure": "a calculated one from the Alexandria database"}, "values": {"unscreened_plasma_energy_of_free_electrons_eV": 5.09, "polarisation_of_plasmon_and_onset": "none, as they are those of the mean ε", "lowest_plasmon_eV": 19.39, "interband_onset_eV": null, "reflectance_percent": {"450 nm": 43, "550 nm": 50, "633 nm": 59, "650 nm": 59}, "permittivity_at_633_nm": {"ε1": -7.9, "ε2": 15}, "interband_ε2": {"0.5 eV": 40, "0.75 eV": 32, "1 eV": 31, "1.25 eV": 28, "1.5 eV": 23, "2 eV": 13, "3 eV": 9.5, "5 eV": 5.2}, "plasmonic_quality_−ε1/ε2_at_633_nm": 0.55, "colour_CIELAB": {"L*": 77, "a*": 3, "b*": 9, "C*": 10}, "sunlight_absorbed_by_an_opaque_piece_percent": 40, "daylight_through_a_10_nm_film_percent": 36, "width_of_hyperbolic_range_eV": 0.0, "absorption_of_a_small_sphere_in_water_um2_per_um3": {"400 to 700 nm": 22, "700 to 1350 nm": 5.8}, "mean_interband_ε2_from_800_to_2500_nm": 30}, "ground_state": {"method": "r²SCAN", "program": "dft", "energy_above_hull_meV_per_atom": 34, "magnetic_order": "none"}, "notes_on_the_results": {"notes": ["The free electrons' plasma energy is 5.09 eV (5.0 across c and 5.2 along c). The mean ε₁ first rises through zero at 2.76 eV, but with an ε₂ of 9.4 that is too damped to count as a plasmon. The lowest zero that is sharp, or has little loss, is the plasmon at 19.39 eV.", "The mean ε₂ of the transitions between bands is already over 1 at 0.3 eV, the lowest energy that is looked at, so no onset is given. A clear window, in which it stays under 1 just above the plasmon, is looked for only where the plasmon lies under 5 eV.", "At 633 nm, by axis, ε is −2.9 + 12i across c and −18 + 19i along c. Depending on the polarisation, it reflects 51% across c and 74% along c, a contrast of 23 points.", "Between 0.5 and 5 eV, a small sphere of it in water absorbs with its most prominent peak at 4.80 eV, where its cross-section for each volume is 58 μm² per μm³ and ε is −0.77 + 5.8i for the polarisation that absorbs most. The sphere's plasmon needs ε₁ near −3.5 and a small ε₂.", "From 2.20 eV to 3.33 eV, ε₁ is negative for one polarisation and positive for another, and that is the widest of several such stretches. But to count as hyperbolic it has to be larger in size than ε₂ in both, and no such range is 0.05 eV wide. Within that stretch it comes nearest at 2.89 eV, where ε is 1.8 + 10i across c and −1.3 + 7.0i along c."]}, "run_times": {"this_property": ["r²SCAN single point with independent-particle optics (10 atoms, 400 k-points, 117 bands, k·p interpolation between the k-points): 2.6 min on 4 vCPUs (AMD EPYC)."]}}